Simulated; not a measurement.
{"formula": "InGaSnF6", "space_group": "P3m1", "property": "Seebeck coefficient against doping and temperature", "of": {"carriers": "holes"}, "method": {"name": "Boltzmann equation at a constant relaxation time, on HSE06's bands with spin–orbit coupling, as our own script fitted them to its levels and r²SCAN's", "program": "The DFT code and BoltzTraP2 26.3.1", "known_error": "In our only tests with gaps over 1 eV in r²SCAN, on three oxides and TiCoSb, whose gaps reach 2.2 eV, it fell short of all 14 measured coefficients, typically by a third."}, "notes": ["BoltzTraP2 interpolated the bands from 291 k-points that symmetry leaves distinct, and misses further points near the edges by about 1 meV.", "Each mass is that of one parabolic band with as many holes and the same conductivity or Seebeck coefficient.", "The values without an axis are for grains of all orientations side by side.", "While one sign of carrier conducts, the coefficient depends on how the relaxation time changes with energy, and not on its length. The second set of values has scattering in proportion to the density of states, which in doped crystals missed measurements by more, nearly always falling short, and sometimes had the wrong sign.", "Doping only moves the Fermi level in the static crystal's bands, which is crude at 10²¹ per cm³. Phonon drag and polarons are left out, and whether the crystal can be so doped or so heated isn't calculated.", "The remaining notes are on the crystal's structure and ground state.", "The gap of a halide in r²SCAN+rVV10 is typically 25 to 35% too narrow, by our tests."], "caution": "Some of these results are doubtful; see the notes after them.", "values": {"net_doping_per_cm3": [1e+18, 1e+19, 1e+20, 1e+21], "seebeck_coefficient_microvolt_per_K": {"300 K": [731, 533, 336, 148], "600 K": [793, 595, 397, 199], "900 K": [816, 618, 419, 219]}, "seebeck_coefficient_with_scattering_by_density_of_states_microvolt_per_K": {"300 K": [681, 483, 290, 122], "600 K": [775, 577, 380, 191], "900 K": [819, 621, 423, 228]}, "seebeck_coefficient_by_axis_microvolt_per_K": {"a": {"300 K": [733, 535, 338, 152], "600 K": [800, 602, 404, 206], "900 K": [824, 625, 427, 226]}, "c": {"300 K": [725, 526, 329, 136], "600 K": [772, 573, 374, 173], "900 K": [791, 592, 394, 191]}}, "conductivity_over_relaxation_time_1e18_per_ohm_m_s": {"300 K": [0.0071, 0.071, 0.71, 6.8], "600 K": [0.0062, 0.062, 0.62, 6.0], "900 K": [0.0055, 0.054, 0.54, 5.2]}, "conductivity_over_relaxation_time_by_axis_1e18_per_ohm_m_s": {"a": {"300 K": [0.0078, 0.078, 0.77, 7.5], "600 K": [0.0071, 0.071, 0.71, 6.9], "900 K": [0.0064, 0.064, 0.64, 6.2]}, "c": {"300 K": [0.0058, 0.058, 0.58, 5.4], "600 K": [0.0045, 0.045, 0.45, 4.1], "900 K": [0.0035, 0.035, 0.35, 3.2]}}, "fermi_level_below_the_valence_band_top_eV": {"300 K": [-0.15, -0.1, -0.03, 0.04], "600 K": [-0.36, -0.25, -0.12, 0.01], "900 K": [-0.59, -0.41, -0.23, -0.04]}, "conductivity_mass_in_electron_masses": {"300 K": [4.0, 4.0, 4.0, 4.1], "600 K": [4.5, 4.5, 4.5, 4.7], "900 K": [5.2, 5.2, 5.2, 5.4]}, "seebeck_mass_in_electron_masses": {"300 K": [6.3, 6.3, 6.3, 6.0], "600 K": [5.1, 5.1, 5.1, 4.8], "900 K": [4.1, 4.1, 4.0, 3.8]}, "highest_power_factor_over_relaxation_time_1e10_W_per_m_K2_s": {"300 K": 15, "600 K": 24, "900 K": 25}, "doping_at_that_power_factor_per_cm3": {"300 K": 8e+20, "600 K": 1e+21, "900 K": 1e+21}, "seebeck_coefficient_at_that_power_factor_microvolt_per_K": {"300 K": 163, "600 K": 199, "900 K": 219}, "gap_of_these_bands_eV": 3.8}, "structure": {"cell": {"a": 5.692, "c": 4.987}, "sites": [["In", "1a", 0, 0, 0], ["Ga", "1b", "1/3", "2/3", 0.4426], ["Sn", "1c", "2/3", "1/3", 0.5212], ["F", "3d", 0.174, 0.826, 0.6454], ["F", "3d", 0.4981, 0.5019, 0.2327]], "relaxed_in": "r²SCAN+rVV10", "starting_structure": "a calculated one from the Alexandria database"}, "ground_state": {"method": "r²SCAN+rVV10", "program": "dft", "energy_above_hull_meV_per_atom": 80, "magnetic_order": "none"}, "notes_on_the_results": {"notes": ["The bands are r²SCAN's, corrected by a fit to HSE06's own levels at 50 k-points. Near the edges the fit misses a point that is left out of it by about 1 meV, on average.", "The bands have a gap of 3.80 eV, against a gap of 3.20 eV in r²SCAN with spin–orbit coupling.", "Within 0.3 eV of their top, the valence bands have maxima at H (2 valleys). Valleys with a barrier of under 15 meV between them count as one.", "The highest power factor is sought among the dopings of 10¹⁷ to 10²¹ per cm³ that give the coefficient the carriers' own sign, and leave the Fermi level within 0.5 eV of the gap. At 600 and 900 K it is still rising at one of those limits.", "The remaining notes are on the crystal's structure and ground state.", "The crystal's relaxation began in space group P3 with 9 atoms in the primitive cell, and ended within 0.03 Å of the higher symmetry of space group P3m1."]}, "run_times": {"this_property": ["r²SCAN single point, 2 runs (9 atoms): 9 s (80 k-points) and 18 s (324 k-points) on 4 vCPUs (AMD EPYC).", "r²SCAN single point with band energies, 2 runs (9 atoms, 80 k-points): 8 s (bands at 21 k-points) and 18 s (bands at 106 k-points) on 4 vCPUs (AMD EPYC).", "r²SCAN+SOC single point with band energies, 6 runs (9 atoms, 80 k-points): from 10 s (bands at 11 k-points) to 27 s (bands at 115 k-points) on 16 vCPUs (Intel Xeon), summing to 1.8 min.", "Gaussian-process model of a hybrid's correction to the bands, 3 runs: 1 to 2 s each on 4 vCPUs (Intel Xeon), summing to 4 s.", "HSE06+SOC single point with band energies, 2 runs (9 atoms, 36 k-points, light settings): 1.9 min (bands at 17 k-points) and 3.8 min (bands at 22 k-points) on 16 vCPUs (Intel Xeon).", "BoltzTraP2, band interpolation and Boltzmann transport (9 atoms, 8 bands, 291 irreducible k-points): 6 s on 4 vCPUs (Intel Xeon).", "BoltzTraP2, band interpolation and search for valleys (9 atoms, 8 bands, 291 irreducible k-points): 3 s on 4 vCPUs (Intel Xeon).", "Together these used 2.1 vCPU-hours."]}}